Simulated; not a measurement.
{"material": "Pnma NiSi(111) on I-4 Ni₃P(100)", "family": "joints between two conductors", "design": {"substrate": "Ni3P", "film": "NiSi", "fit": 1}, "method": "One abrupt interface between two stoichiometric slabs in vacuum, at 0 K, with the film strained to the substrate. Indices are on the axes of each space group's standard setting. Each crystal was relaxed beforehand in r²SCAN+rVV10 in VASP. The learned potential PET-MAD ranked its faces and endings, and with D3 chose the arrangement, and but for magnetic metals and some other magnets set the film's thinning and inner displacements and each slab's far face, which DFT holds as they are. r²SCAN+rVV10 in our DFT code (PAW, 480 eV, dipole correction) relaxed up to 6 Å on each side of the interface, and the same atoms of each slab alone, for up to three pairs of endings. The values are those of the pair with the highest work of separation less the cost of its two cuts, which is the potential's less what the bare slabs gain in DFT.", "check_against_measurements": {"summary": "The works were compared with published values for 30 pairs. The 6 pairs of solid elements, whose values rest on estimated surface energies, were 0.27 J/m² off (root mean square), but the 24 of a metal on a carbide, nitride or boride, mostly measured as liquid drops and then raised by 28% (the median by which the solid metals' calculated surface energies exceed their liquids' measured surface tensions), were 1.3 J/m² too high on average, and their differences hardly beat predicting none (1.15 against 1.26 J/m²). The work functions of 41 faces, nearly all of elements, were 0.31 eV off, and 0.11 eV too low on average. Works between other compounds, and the distance, are unchecked. About a fifth of the library was added after this comparison: most of its magnets, ordered alloys and semimetals, every crystal of over 24 atoms, and those with Pr, Nd or a noble gas.", "properties": {"work of separation": {"bar": "missed, with an error in a change of 1.18 J/m², against a bar of 0.45 and 1.44 for predicting no change", "least_change_taken_as_resolved": "1.45 J/m²"}, "contact potential": {"bar": "missed, with an error in a change of 0.41 eV, against a bar of 0.30 and 0.82 for predicting no change", "least_change_taken_as_resolved": "0.45 eV"}}}, "warnings": ["Nothing tests how far the two crystals would react in time, or whether this interface could be grown. Other faces, endings or oxygen contents can give very different values."], "substrate": {"formula": "Ni3P", "space_group": "I-4", "lattice_lengths_A": [8.844, 8.844, 4.317], "face": "(100)", "cells_in_the_ending": 1, "outer_planes_before_relaxing": "NiP, Ni at 0.4 Å, Ni₂ at 0.8 Å, Ni at 1.2 Å", "on_the_relaxed_bare_face": "each element's outermost atom lies at a depth of 0.0 Å for P and 0.0 Å for Ni", "bare_work_function_eV": 4.84}, "film": {"formula": "NiSi", "space_group": "Pnma", "lattice_lengths_A": [5.109, 3.329, 5.567], "face": "(111)", "cells_in_the_ending": 1, "outer_planes_before_relaxing": "Ni₂, NiSi at 1.1 Å, NiSi₂ at 1.4 Å, Si at 1.8 Å", "on_the_relaxed_bare_face": "each element's outermost atom lies at a depth of 0.0 Å for Ni and 0.7 Å for Si", "note": "The lattice lengths are the unstrained crystal's, and the bare levels the strained film's.", "bare_work_function_eV": 4.53}, "fit": "3 cells of NiSi(111) on 3 of Ni₃P(100), with [1-21] along [01-1], in 114.5 Å² and 264 atoms; the film is strained by +2.9% and −2.3% in the plane and +0.0% along its normal", "values": {"work_of_separation_J_per_m2": 3.33, "shortest_distance_across_A": 2.08, "contact_potential_eV": -0.31}, "standard_errors": {"work_of_separation_J_per_m2": 0.08, "contact_potential_eV": 0.15, "shortest_distance_across_A": 0.05}, "definitions": {"work_of_separation_J_per_m2": "The energy to part the interface into two relaxed slabs, with the film still strained.", "shortest_distance_across_A": "The shortest distance between an atom of the substrate and one of the film.", "contact_potential_eV": "The film's work function less the substrate's, on the bare faces that join.", "standard_errors": "Rough allowances for tied endings, a field in a slab, charge in r²SCAN's bands or a semimetal's gap on the k-mesh. They aren't statistical, and leave out the method's own error."}, "search": ["the learned potential PET-MAD, with D3's dispersion, relaxed 126 placings of 9 pairs of endings, and has a work of separation of 3.62 J/m² for this one", "Ni₃P ends, before relaxing and in one cell of its face, in NiP, Ni at 0.4 Å, Ni₂ at 0.8 Å, Ni at 1.2 Å", "NiSi ends, before relaxing and in one cell of its face, in Ni₂, NiSi at 1.1 Å, NiSi₂ at 1.4 Å, Si at 1.8 Å"], "other_endings": ["in the same DFT with Ni₃P ending in Ni, NiP at 0.4 Å, Ni at 0.7 Å, NiP at 1.3 Å (the cut goes through a plane of Ni₂, and leaves it partly filled, with Ni) and NiSi ending in Ni, NiSi at 0.8 Å, NiSi₂ at 1.2 Å, Si at 1.5 Å (the cut goes through a plane of Ni₂, and leaves it partly filled, with Ni), which ranks 0.04 J/m² behind: contact potential −0.01 eV and work of separation 3.26 J/m², with a bare work function of 4.79 eV for Ni₃P, a bare work function of 4.79 eV for NiSi and Si–Ni nearest across (its joined cell's furthest atom, of Ni, moved 0.82 Å)", "in the same DFT with NiSi ending in Ni, NiSi at 0.8 Å, NiSi₂ at 1.2 Å, Si at 1.5 Å (the cut goes through a plane of Ni₂, and leaves it partly filled, with Ni), which ranks 0.06 J/m² behind: contact potential −0.06 eV and work of separation 3.16 J/m², with a bare work function of 4.79 eV for NiSi and Ni–P nearest across (its joined cell's furthest atom, of Ni, moved 1.28 Å; less sure, for a rearranged joined cell)", "another pair of endings ties with the first, in this ranking or in the potential's alone, so its values could have come first"], "bonding": "shortest distance across 2.08 Å (Ni–P, the film's atom first); contacts within 1.17 times their covalent radii and 0.7 Å of both atoms' shortest: Ni–P 5.2 per nm² at 2.08–2.67 Å, Si–Ni 14.0 per nm² at 2.20–2.63 Å, Ni–Ni 32.3 per nm² at 2.31–2.89 Å, Si–P 0.9 per nm² at 2.45 Å", "structure": {"cell_A": [[4.317, 8.844, 0.0], [-8.634, 8.844, 0.0], [0.0, 0.0, 38.4]], "symbols": "Ni P Ni Ni Ni Ni P Ni Ni P Ni Ni Ni Ni P Ni Ni P Ni Ni Ni Ni P Ni Ni P Ni Ni Ni Ni P Ni Ni P Ni Ni Ni Ni P Ni Ni P Ni Ni Ni Ni P Ni Ni P Ni Ni Ni Ni P Ni Ni P Ni Ni Ni Ni P Ni Ni P Ni Ni Ni Ni P Ni Ni P Ni Ni Ni Ni P Ni Ni P Ni Ni Ni Ni P Ni Ni P Ni Ni Ni Ni P Ni Ni P Ni Ni Ni Ni P Ni Ni P Ni Ni Ni Ni P Ni Ni P Ni Ni Ni Ni P Ni Ni P Ni Ni Ni Ni P Ni Ni P Ni Ni Ni Ni P Ni Ni P Ni Ni Ni Ni P Ni Si Ni Si Si Ni Si Ni Ni Si Ni Si Si Ni Si Ni Ni Si Ni Si Si Ni Si Ni Ni Si Ni Si Si Ni Si Ni Ni Si Ni Si Si Ni Si Ni Ni Si Ni Si Si Ni Si Ni Ni Si Ni Si Si Ni Si Ni Ni Si Ni Si Si Ni Si Ni Ni Si Ni Si Si Ni Si Ni Ni Si Ni Si Si Ni Si Ni Ni Si Ni Si Si Ni Si Ni Ni Si Ni Si Si Ni Si Ni Ni Si Ni Si Si Ni Si Ni Ni Si Ni Si Si Ni Si Ni Ni Si Ni Si Si Ni Si Ni Ni", "substrate_atoms": 144, "positions_from_the_learned_potential_A": [[-3.29, 14.49, 7.02], [-5.44, 6.29, 6.97], [-4.17, 9.58, 7.44], [-6.46, 8.13, 7.62], [-0.99, 13.04, 7.7], [-2.17, 10.76, 8.05], [-3.15, 12.72, 8.25], [-4.29, 16.16, 8.56], [-2.09, 14.74, 9.11], [-1.03, 9.27, 9.11], [-0.03, 11.32, 9.4], [-3.17, 9.12, 9.81], [-4.29, 5.04, 9.94], [-2.15, 12.31, 10.21], [-3.32, 15.76, 10.55], [-5.5, 7.67, 10.71], [-1.18, 10.07, 11.23], [-3.32, 10.77, 11.36], [-2.11, 14.23, 11.65], [-0.04, 12.59, 11.93], [-7.45, 8.56, 12.14], [-4.34, 6.37, 12.44], [-5.31, 8.42, 12.85], [-2.14, 11.78, 12.9], [-4.3, 10.33, 13.43], [-3.15, 13.69, 13.48], [-6.5, 6.9, 13.89], [-1.0, 13.55, 14.16], [-2.22, 9.49, 14.39], [-4.24, 16.77, 14.66], [-1.22, 11.34, 14.92], [-3.33, 12.08, 15.12], [-3.35, 14.47, 15.68], [-5.48, 6.3, 15.79], [-4.32, 9.79, 16.08], [-6.43, 8.2, 16.45], [-0.98, 12.86, 16.49], [-2.29, 10.75, 16.91], [-3.17, 12.67, 17.49], [-4.32, 16.52, 17.11], [-2.0, 14.51, 17.77], [-1.05, 9.33, 17.92], [-0.04, 11.22, 18.08], [-3.15, 8.96, 18.76], [-4.14, 4.82, 18.82], [-1.87, 12.44, 19.3], [-3.16, 15.92, 18.72], [-5.33, 6.72, 19.74], [1.03, 5.65, 7.02], [-5.44, 15.13, 6.97], [0.15, 0.74, 7.44], [2.17, 8.13, 7.62], [-5.31, 13.04, 7.7], [-6.48, 10.76, 8.05], [1.17, 3.88, 8.25], [0.03, 7.31, 8.56], [2.23, 5.89, 9.11], [-5.35, 9.27, 9.11], [-4.35, 11.32, 9.4], [-7.49, 9.12, 9.81], [-4.29, 13.89, 9.94], [-6.46, 12.31, 10.21], [1.0, 6.92, 10.55], [3.13, 7.67, 10.71], [-5.49, 10.07, 11.23], [-7.64, 10.77, 11.36], [2.21, 5.38, 11.65], [-4.36, 12.59, 11.93], [1.18, 8.56, 12.14], [-4.34, 15.22, 12.44], [3.32, 8.42, 12.85], [-6.45, 11.78, 12.9], [0.02, 1.49, 13.43], [1.16, 4.85, 13.48], [2.14, 6.9, 13.89], [-5.3, 13.53, 14.23], [-6.5, 9.52, 14.41], [0.07, 7.87, 14.65], [-5.46, 11.35, 15.0], [1.07, 3.24, 15.12], [1.01, 5.63, 15.68], [-5.44, 15.21, 15.76], [0.07, 1.09, 16.05], [2.15, 8.27, 16.31], [-5.17, 12.95, 16.65], [-6.45, 10.81, 17.01], [1.32, 4.02, 17.32], [0.08, 7.57, 17.14], [2.4, 6.01, 17.76], [-5.25, 9.32, 18.0], [-4.23, 11.22, 18.87], [-7.46, 9.26, 18.95], [-4.12, 13.91, 19.24], [-6.38, 12.4, 19.28], [1.11, 7.3, 19.03], [3.3, 7.76, 19.38], [-3.29, 5.65, 7.02], [-1.12, 6.29, 6.97], [0.15, 9.58, 7.44], [-2.14, 8.13, 7.62], [-0.99, 4.2, 7.7], [2.15, 10.76, 8.05], [-3.15, 3.88, 8.25], [-4.29, 7.31, 8.56], [-2.09, 5.89, 9.11], [3.28, 9.27, 9.11], [-0.03, 2.47, 9.4], [1.15, 9.12, 9.81], [0.03, 5.04, 9.94], [-2.15, 3.46, 10.21], [-3.32, 6.92, 10.55], [-1.18, 7.67, 10.71], [-1.18, 1.22, 11.23], [0.99, 10.77, 11.36], [-2.11, 5.38, 11.65], [-0.04, 3.75, 11.93], [-3.14, 8.56, 12.14], [-0.02, 6.37, 12.44], [-1.0, 8.42, 12.85], [-2.14, 2.94, 12.9], [0.02, 10.33, 13.43], [-3.15, 4.85, 13.48], [-2.18, 6.9, 13.89], [-0.96, 4.71, 14.18], [2.12, 9.57, 14.36], [-4.29, 7.84, 14.7], [-1.14, 2.55, 14.93], [0.96, 12.03, 15.03], [-3.38, 5.59, 15.58], [-1.13, 6.34, 15.75], [-0.02, 9.84, 16.0], [-2.25, 8.15, 16.38], [-0.85, 4.08, 16.56], [2.14, 10.78, 16.83], [-3.12, 3.93, 17.13], [-4.33, 7.29, 17.41], [-2.12, 5.86, 17.65], [3.4, 9.51, 18.0], [0.11, 2.57, 18.46], [1.42, 9.49, 19.08], [0.09, 5.36, 18.52], [-1.94, 3.59, 18.92], [-3.16, 6.72, 19.32], [-1.13, 7.55, 19.21], [-3.96, 4.76, 31.43], [-2.73, 6.65, 31.22], [-2.24, 11.32, 31.28], [-0.89, 3.02, 31.27], [-1.86, 13.65, 30.99], [0.65, 9.83, 30.92], [-0.26, 11.79, 30.15], [-2.35, 4.32, 29.81], [-3.29, 6.36, 29.08], [-0.66, 2.4, 28.95], [-1.5, 13.17, 28.76], [-1.8, 10.63, 28.78], [0.19, 9.59, 28.58], [1.36, 11.54, 28.42], [-3.85, 4.74, 27.62], [-1.61, 6.13, 27.42], [-1.05, 2.32, 26.69], [-1.34, 10.16, 26.47], [-5.04, 6.19, 26.34], [-1.11, 12.48, 26.26], [0.95, 11.46, 26.13], [-2.22, 4.56, 25.91], [-3.09, 6.64, 25.21], [-2.27, 13.95, 24.94], [-1.72, 10.13, 24.2], [-0.55, 12.06, 23.95], [1.53, 11.05, 23.83], [-4.61, 5.51, 23.82], [-2.59, 4.5, 23.62], [-2.88, 12.35, 23.5], [-0.85, 2.64, 22.57], [-0.06, 9.96, 22.47], [-1.12, 11.88, 21.66], [-4.24, 5.07, 21.55], [-2.21, 4.03, 21.24], [1.94, 10.3, 21.27], [-3.36, 12.17, 21.33], [-2.19, 14.06, 20.94], [-1.33, 10.08, 20.07], [0.54, 11.65, 20.28], [-5.39, 10.66, 31.43], [-4.17, 12.54, 31.22], [-8.0, 8.37, 31.28], [-2.33, 8.91, 31.27], [-7.61, 10.7, 30.99], [-5.1, 6.88, 30.92], [-6.01, 8.84, 30.15], [-3.78, 10.22, 29.81], [-4.73, 12.26, 29.08], [-2.1, 8.3, 28.95], [-7.25, 10.22, 28.76], [-3.24, 16.52, 28.78], [-5.56, 6.64, 28.58], [-4.4, 8.59, 28.42], [-5.29, 10.64, 27.62], [-3.05, 12.03, 27.42], [-2.49, 8.22, 26.69], [-2.78, 16.06, 26.47], [-6.48, 12.09, 26.34], [-6.87, 9.53, 26.26], [-4.81, 8.51, 26.13], [-3.66, 10.46, 25.91], [-4.53, 12.54, 25.2], [0.6, 2.17, 24.94], [-3.2, 16.01, 24.22], [-6.34, 9.11, 24.06], [-4.33, 8.08, 23.91], [-6.06, 11.41, 23.77], [-4.02, 10.41, 23.63], [-0.03, 0.59, 23.52], [-2.4, 8.55, 22.76], [-5.88, 6.89, 22.58], [-6.73, 9.09, 21.84], [-5.59, 11.03, 21.5], [-3.42, 9.96, 21.04], [-4.0, 7.51, 21.48], [3.94, 9.23, 21.33], [0.85, 2.25, 20.67], [-3.16, 16.13, 20.78], [-5.24, 9.05, 20.15], [1.8, 7.71, 31.43], [3.02, 9.59, 31.22], [-0.8, 5.42, 31.28], [-3.77, 14.81, 31.27], [-0.42, 7.75, 30.99], [-6.54, 12.78, 30.92], [1.18, 5.89, 30.15], [3.41, 7.27, 29.81], [2.46, 9.31, 29.08], [-3.54, 14.19, 28.95], [-0.06, 7.27, 28.76], [-0.36, 4.73, 28.78], [1.63, 3.69, 28.58], [-5.84, 14.49, 28.42], [1.9, 7.69, 27.62], [-0.18, 0.23, 27.42], [-3.93, 14.11, 26.69], [0.1, 4.27, 26.47], [0.72, 9.14, 26.34], [0.33, 6.58, 26.26], [2.39, 5.56, 26.13], [3.53, 7.51, 25.91], [2.65, 9.59, 25.22], [-0.85, 8.06, 24.97], [-0.3, 4.18, 24.14], [0.85, 6.15, 24.04], [-5.76, 13.96, 23.85], [1.1, 8.49, 23.8], [3.12, 7.47, 23.71], [-1.46, 6.47, 23.52], [-3.78, 14.41, 22.73], [1.38, 3.98, 22.45], [0.34, 6.01, 21.81], [1.53, 8.05, 21.52], [-5.18, 15.73, 21.53], [-5.29, 13.23, 21.28], [-1.98, 6.34, 21.31], [-0.73, 8.24, 21.24], [-0.16, 4.24, 20.52], [1.95, 5.78, 20.28]], "relaxed_positions_A": [[-3.29, 14.49, 7.02], [-5.44, 6.29, 6.97], [-4.17, 9.58, 7.44], [-6.46, 8.13, 7.62], [-0.99, 13.04, 7.7], [-2.17, 10.76, 8.05], [-3.15, 12.72, 8.25], [-4.29, 16.16, 8.56], [-2.09, 14.74, 9.11], [-1.03, 9.27, 9.11], [-0.03, 11.32, 9.4], [-3.17, 9.12, 9.81], [-4.29, 5.04, 9.94], [-2.15, 12.31, 10.21], [-3.32, 15.76, 10.55], [-5.5, 7.67, 10.71], [-1.18, 10.07, 11.23], [-3.32, 10.77, 11.36], [-2.11, 14.23, 11.65], [-0.04, 12.59, 11.93], [-7.45, 8.56, 12.14], [-4.34, 6.37, 12.44], [-5.31, 8.42, 12.85], [-2.14, 11.78, 12.9], [-4.3, 10.33, 13.43], [-3.15, 13.69, 13.48], [-6.5, 6.9, 13.89], [-1.0, 13.55, 14.17], [-2.23, 9.48, 14.4], [-4.25, 16.76, 14.66], [-1.22, 11.33, 14.91], [-3.34, 12.08, 15.11], [-3.34, 14.46, 15.71], [-5.48, 6.3, 15.8], [-4.34, 9.77, 16.07], [-6.45, 8.18, 16.47], [-0.99, 12.83, 16.5], [-2.31, 10.71, 16.86], [-3.16, 12.65, 17.49], [-4.35, 16.54, 17.11], [-1.97, 14.5, 17.81], [-1.08, 9.34, 17.96], [-0.06, 11.21, 18.1], [-3.15, 8.98, 18.78], [-4.16, 4.82, 18.85], [-1.9, 12.41, 19.31], [-3.17, 15.92, 18.7], [-5.31, 6.76, 19.75], [1.03, 5.65, 7.02], [-5.44, 15.13, 6.97], [0.15, 0.74, 7.44], [2.17, 8.13, 7.62], [-5.31, 13.04, 7.7], [-6.48, 10.76, 8.05], [1.17, 3.88, 8.25], [0.03, 7.31, 8.56], [2.23, 5.89, 9.11], [-5.35, 9.27, 9.11], [-4.35, 11.32, 9.4], [-7.49, 9.12, 9.81], [-4.29, 13.89, 9.94], [-6.46, 12.31, 10.21], [1.0, 6.92, 10.55], [3.13, 7.67, 10.71], [-5.49, 10.07, 11.23], [-7.64, 10.77, 11.36], [2.21, 5.38, 11.65], [-4.36, 12.59, 11.93], [1.18, 8.56, 12.14], [-4.34, 15.22, 12.44], [3.32, 8.42, 12.85], [-6.45, 11.78, 12.9], [0.02, 1.49, 13.43], [1.16, 4.85, 13.48], [2.14, 6.9, 13.89], [-5.3, 13.53, 14.24], [-6.5, 9.51, 14.42], [0.06, 7.86, 14.66], [-5.46, 11.34, 15.0], [1.07, 3.24, 15.12], [1.01, 5.64, 15.71], [-5.44, 15.21, 15.76], [0.07, 1.09, 16.06], [2.13, 8.26, 16.3], [-5.16, 12.92, 16.67], [-6.45, 10.8, 17.02], [1.32, 4.02, 17.32], [0.07, 7.6, 17.15], [2.43, 5.98, 17.79], [-5.25, 9.3, 18.01], [-4.25, 11.24, 18.85], [-7.47, 9.27, 18.95], [-4.1, 13.91, 19.27], [-6.34, 12.44, 19.28], [1.13, 7.32, 19.0], [3.33, 7.77, 19.4], [-3.29, 5.65, 7.02], [-1.12, 6.29, 6.97], [0.15, 9.58, 7.44], [-2.14, 8.13, 7.62], [-0.99, 4.2, 7.7], [2.15, 10.76, 8.05], [-3.15, 3.88, 8.25], [-4.29, 7.31, 8.56], [-2.09, 5.89, 9.11], [3.28, 9.27, 9.11], [-0.03, 2.47, 9.4], [1.15, 9.12, 9.81], [0.03, 5.04, 9.94], [-2.15, 3.46, 10.21], [-3.32, 6.92, 10.55], [-1.18, 7.67, 10.71], [-1.18, 1.22, 11.23], [0.99, 10.77, 11.36], [-2.11, 5.38, 11.65], [-0.04, 3.75, 11.93], [-3.14, 8.56, 12.14], [-0.02, 6.37, 12.44], [-1.0, 8.42, 12.85], [-2.14, 2.94, 12.9], [0.02, 10.33, 13.43], [-3.15, 4.85, 13.48], [-2.18, 6.9, 13.89], [-0.96, 4.71, 14.19], [2.12, 9.56, 14.36], [-4.29, 7.84, 14.71], [-1.13, 2.55, 14.93], [0.96, 12.03, 15.04], [-3.39, 5.59, 15.59], [-1.13, 6.33, 15.76], [-0.03, 9.83, 16.0], [-2.25, 8.14, 16.4], [-0.85, 4.06, 16.59], [2.11, 10.76, 16.84], [-3.14, 3.93, 17.15], [-4.32, 7.3, 17.41], [-2.14, 5.84, 17.65], [3.41, 9.53, 18.02], [0.12, 2.6, 18.5], [1.47, 9.51, 19.12], [0.1, 5.38, 18.51], [-1.95, 3.59, 18.93], [-3.15, 6.7, 19.33], [-1.14, 7.56, 19.21], [-3.94, 4.77, 31.47], [-2.72, 6.66, 31.27], [-2.22, 11.33, 31.33], [-0.87, 3.03, 31.32], [-1.84, 13.66, 31.04], [0.67, 9.84, 30.97], [-0.24, 11.8, 30.19], [-2.33, 4.34, 29.86], [-3.27, 6.37, 29.13], [-0.64, 2.41, 28.99], [-1.48, 13.18, 28.81], [-1.78, 10.64, 28.82], [0.21, 9.6, 28.62], [1.37, 11.55, 28.46], [-3.83, 4.75, 27.67], [-1.6, 6.14, 27.46], [-1.03, 2.33, 26.73], [-1.32, 10.17, 26.51], [-5.02, 6.21, 26.38], [-1.1, 12.49, 26.31], [0.97, 11.47, 26.18], [-2.2, 4.58, 25.96], [-3.08, 6.66, 25.25], [-2.26, 13.96, 24.98], [-1.71, 10.15, 24.24], [-0.54, 12.08, 24.0], [1.53, 11.06, 23.86], [-4.6, 5.53, 23.84], [-2.57, 4.52, 23.65], [-2.88, 12.38, 23.53], [-0.85, 2.65, 22.59], [-0.06, 9.96, 22.52], [-1.12, 11.91, 21.7], [-4.23, 5.09, 21.58], [-2.2, 4.05, 21.23], [1.93, 10.33, 21.3], [-3.36, 12.22, 21.36], [-2.17, 14.09, 20.92], [-1.37, 10.07, 20.18], [0.53, 11.66, 20.29], [-5.38, 10.67, 31.47], [-4.15, 12.55, 31.27], [-7.98, 8.38, 31.33], [-2.31, 8.92, 31.32], [-7.59, 10.71, 31.04], [-5.08, 6.89, 30.97], [-6.0, 8.85, 30.19], [-3.77, 10.23, 29.86], [-4.71, 12.27, 29.13], [-2.08, 8.31, 28.99], [-7.24, 10.23, 28.81], [-3.22, 16.53, 28.82], [-5.54, 6.65, 28.62], [-4.38, 8.6, 28.46], [-5.27, 10.65, 27.67], [-3.04, 12.04, 27.46], [-2.47, 8.23, 26.73], [-2.76, 16.07, 26.51], [-6.46, 12.1, 26.38], [-6.85, 9.54, 26.31], [-4.79, 8.52, 26.18], [-3.64, 10.47, 25.96], [-4.51, 12.55, 25.25], [0.61, 2.17, 24.99], [-3.18, 16.02, 24.25], [-6.33, 9.12, 24.09], [-4.31, 8.11, 23.94], [-6.05, 11.42, 23.81], [-4.0, 10.43, 23.67], [-0.04, 0.6, 23.55], [-2.39, 8.6, 22.76], [-5.86, 6.92, 22.58], [-6.74, 9.12, 21.86], [-5.58, 11.05, 21.55], [-3.46, 10.01, 21.04], [-3.98, 7.55, 21.48], [3.94, 9.26, 21.35], [0.89, 2.29, 20.69], [-3.15, 16.19, 20.76], [-5.26, 9.08, 20.17], [1.82, 7.72, 31.47], [3.04, 9.6, 31.27], [-0.78, 5.44, 31.33], [-3.75, 14.82, 31.32], [-0.4, 7.76, 31.04], [-6.52, 12.79, 30.97], [1.2, 5.9, 30.19], [3.43, 7.28, 29.86], [2.48, 9.32, 29.13], [-3.52, 14.21, 28.99], [-0.04, 7.28, 28.81], [-0.35, 4.74, 28.82], [1.65, 3.7, 28.62], [-5.82, 14.5, 28.46], [1.92, 7.7, 27.67], [-0.16, 0.25, 27.46], [-3.91, 14.12, 26.73], [0.12, 4.28, 26.51], [0.74, 9.15, 26.38], [0.34, 6.59, 26.31], [2.41, 5.58, 26.18], [3.55, 7.52, 25.96], [2.66, 9.6, 25.26], [-0.83, 8.08, 24.99], [-0.28, 4.18, 24.18], [0.86, 6.15, 24.1], [-5.74, 13.97, 23.88], [1.12, 8.49, 23.82], [3.13, 7.47, 23.74], [-1.46, 6.5, 23.55], [-3.76, 14.43, 22.76], [1.39, 3.98, 22.5], [0.37, 6.02, 21.84], [1.56, 8.07, 21.53], [-5.15, 15.76, 21.55], [-5.29, 13.26, 21.31], [-1.97, 6.36, 21.36], [-0.7, 8.23, 21.26], [-0.13, 4.26, 20.53], [1.98, 5.8, 20.29]], "largest_force_eV_per_A": 0.016}, "run_times": ["structure search with the learned potential PET-MAD and D3 (264 atoms): 930 s on 16 vCPUs (Intel Xeon).", "r²SCAN+rVV10 relaxation of a slab in our DFT code, 7 runs (120 to 264 atoms): 120 to 1,171 s each on 16 vCPUs (AMD EPYC, Intel Xeon).", "r²SCAN+rVV10 single point of a slab in our DFT code, 3 runs (264 atoms): 523 to 1,326 s each on 60 vCPUs (AMD EPYC, Intel Xeon).", "r²SCAN+rVV10 single point of a slab in our DFT code, 4 runs (120 to 144 atoms): 219 to 546 s each on 16 vCPUs (Intel Xeon)."]}